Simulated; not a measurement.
{"formula": "W2Co21B6", "space_group": "Fm-3m", "property": "relaxed structure and formation energy", "method": {"name": "r²SCAN", "program": "dft", "known_error": "On magnetic metals in our tests, it missed measured formation enthalpies by 0.08 eV per atom and volumes by 2% on average. Its competing phases and elements may have used one too. Put on one zero, their energies agreed within 0.13 meV per atom in nine of ten, but about one magnetic run in fifty ended in another state."}, "notes": ["A learned potential took the relaxation's first steps, and DFT finished it. No distortion of lower symmetry was looked for, except any that an order of spins or orbitals brings, so the crystal may be unstable against one.", "The values with spin–orbit coupling rest on a further run, with no atom moved and the spins started along c. All the others leave it out.", "The hull is built from a list of measured and predicted phases of these elements, in the same method. Most of those were relaxed by a learned potential and then loosely by DFT, which in a few left the potential's cell as it was.", "In our tests the cohesive energies of 22 transition metals missed by 0.4 eV per atom on average, and a compound carries its elements' errors in proportion.", "The states at the Fermi level are averaged over about 0.1 eV.", "A label such as Co1 counts that element's sites, in the structure's order.", "The formation energy is relative to bcc W, ferromagnetic fcc Co (lower in r²SCAN than its usual form) and α-rhombohedral B.", "Our list of phases has no other structure of this formula, so none was compared.", "r²SCAN puts the magnetic metals Cr, Fe and Co too low in energy beside many of their compounds, so one that has been made can seem unstable, most of all where that element is among its competing phases. In our tests, the formation energies of CoSb, Co₂P, Zr₂Co, HfCo₂, FeGe, FeSi and Cr₃Si lay about 0.1 to 0.2 eV per atom above measured ones, but those of Pt's alloys with Cr or Fe (CrPt₃, FePt, FePt₃ and Fe₃Pt) lay about as far below.", "r²SCAN can give a metal moments that are too large, or that the real one lacks, and can choose the wrong order."], "values": {"formation_energy_eV_per_atom": -0.133, "energy_above_hull_meV_per_atom": 23, "cohesive_energy_eV_per_atom": 5.39, "band_gap_eV": 0.0, "states_at_fermi_level_per_eV_per_atom": 0.76, "unenhanced_sommerfeld_coefficient_mJ_per_K2_per_mol_of_atoms": 1.8, "density_g_per_cm3": 9.85, "volume_Å3_per_atom": 9.71, "magnetic_order": "ferromagnetic", "kind_of_order_is_decided_in_this_method": true, "net_moment_μB_per_formula_unit": 24.61, "formation_energy_with_spin_orbit_eV_per_atom": -0.131, "band_gap_with_spin_orbit_eV": 0.0, "states_at_fermi_level_with_spin_orbit_per_eV_per_atom": 0.75, "dimensions_of_bonding": 3, "is_polar": false, "nearest_neighbours_Å": {"Co–B": 2.06, "Co–Co": 2.32, "W–Co": 2.38}, "neighbours": {"W": "16 Co (4 at 2.38 and 12 at 2.85 Å)", "Co1": "12 Co at 2.52 Å", "Co2": "3 B at 2.06 Å, 1 W at 2.38 Å and 9 Co (3 at 2.45 and 6 at 2.57 Å)", "Co3": "2 B at 2.08 Å (152° apart), 10 Co (1 at 2.32, 5 at 2.52 and 4 at 2.57 Å) and 2 W at 2.85 Å", "B": "8 Co (4 at 2.06 and 4 at 2.08 Å) [BCo₈ square antiprism]"}, "lowest_mixture_of_other_formulas": [{"formula": "Co", "share_of_atoms": 0.517}, {"formula": "CoB", "space_group": "Pnma", "share_of_atoms": 0.276, "formation_energy_eV_per_atom": -0.287, "structure_is_from": "the Materials Project"}, {"formula": "WCoB", "space_group": "Pnma", "share_of_atoms": 0.207, "formation_energy_eV_per_atom": -0.37, "structure_is_from": "the Materials Project"}], "energy_above_that_mixture_meV_per_atom": 23}, "measured": ["Measured at an unlisted temperature: a = 10.498 Å (Inorganic Materials (USSR) 2, 652, 1966; COD 1511587). The relaxed volume is 2.6% smaller. In the measured cell, the relaxed fractional coordinates put every atom within 0.10 Å of its measured place. One Co atom's 12 nearest Co in the measured crystal lie at a mean of 2.45 Å, and in the relaxed one the same atoms lie at a mean of 2.52 Å. Either the calculation or the measurement may be at fault, since published coordinates are often much less sure than the cell.", "Measured: volume 9.97 Å³/atom (diffraction)."], "structure": {"cell": {"a": 10.405}, "sites": [["W", "8c", 0.25, 0.25, 0.25], ["Co", "4a", 0, 0, 0], ["Co", "32f", 0.3822, 0.3822, 0.3822], ["Co", "48h", 0, 0.1713, 0.1713], ["B", "24e", 0.275, 0, 0]], "relaxed_in": "r²SCAN", "before_relaxation": {"source": "a measured one from the Crystallography Open Database", "space_group": "Fm-3m", "cell": {"a": 10.498}, "sites": [["W", "8c", 0.25, 0.25, 0.25], ["Co", "4a", 0, 0, 0], ["Co", "32f", 0.385, 0.385, 0.385], ["Co", "48h", 0, 0.165, 0.165], ["B", "24e", 0.275, 0, 0]]}}, "notes_on_the_results": {"notes": ["The relaxed crystal is itself among the listed phases, one from the Materials Project, and the Materials Project or the COD lists a sample in its space group."]}, "run_times": {"relaxation_and_ground_state": ["r²SCAN single point, 7 runs (29 atoms): from 13 s (3×3×3 k-mesh, spin-polarised) to 2.4 min (6×6×6 k-mesh, spin-polarised, light settings) on 4 vCPUs, summing to 7.3 min.", "r²SCAN relaxation, 2 runs (29 atoms, 5×5×5 k-mesh, spin-polarised): 25 s (7 steps) and 27 s (6 steps) on 16 vCPUs (AMD EPYC).", "r²SCAN relaxation (29 atoms, 5×5×5 k-mesh, spin-polarised, 5 steps): 4 s on one H100 GPU.", "r²SCAN single point, 2 runs (29 atoms, 6×6×6 k-mesh, spin-polarised, light settings): 2.1 to 2.3 min each on 16 vCPUs (AMD EPYC).", "r²SCAN single point, 2 runs (29 atoms, 6×6×6 k-mesh, spin-polarised, light settings): 11 min each on 32 vCPUs.", "r²SCAN single point, 3 runs (spin-polarised, light settings): from 3.5 min (29 atoms, 6×6×6 k-mesh) to 12 min (58 atoms, 108 k-points) on 4 vCPUs, summing to 21 min.", "r²SCAN single point, with its SCF unconverged, 2 runs (29 atoms, 6×6×6 k-mesh, spin-polarised, light settings): 20 to 24 min each on 4 vCPUs.", "r²SCAN single point, with its SCF unconverged (29 atoms, 6×6×6 k-mesh, spin-polarised, light settings): 21 min on 16 vCPUs (Intel Xeon).", "r²SCAN single point with band energies (29 atoms, 7×7×7 k-mesh, bands at 47 k-points, spin-polarised): 39 s on 16 vCPUs (AMD EPYC).", "r²SCAN single point with density of states (29 atoms, 4×4×4 k-mesh, 8×8×8 k-mesh for the density of states, spin-polarised): 37 s on 4 vCPUs (AMD EPYC 9R45).", "r²SCAN+SOC single point with density of states (29 atoms, 4×4×4 k-mesh, 8×8×8 k-mesh for the density of states): 2.3 min on one H100 GPU.", "Together these used 24 vCPU-hours and 2.3 min of an H100."]}}